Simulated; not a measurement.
{"formula": "Cu2VTe3", "space_group": "P2_1/m", "property": "band gap", "method": {"name": "HSE06, without phonons or spin–orbit coupling", "program": "dft", "known_error": "In our tests HSE06 left no gap in two magnets that are measured to have one of about 1 eV or more."}, "notes": ["The calculation keeps the crystal's symmetry, so it could miss a gap that needs orbitals or charges to order, or atoms to pair.", "The remaining notes are on the crystal's structure and ground state.", "r²SCAN+rVV10 can give a metal moments that are too large, or that the real one lacks, and can choose the wrong order."], "values": {"band_gap_eV": 0.0}, "structure": {"cell": {"a": 7.548, "b": 3.798, "c": 10.309, "beta": 105.72}, "sites": [["Cu", "2e", 0.0427, 0.25, 0.4326], ["Cu", "2e", 0.5849, 0.25, 0.0831], ["V", "2e", 0.2302, 0.25, 0.7087], ["Te", "2e", 0.5833, 0.25, 0.8284], ["Te", "2e", 0.7167, 0.25, 0.482], ["Te", "2e", 0.9358, 0.25, 0.1734]], "relaxed_in": "r²SCAN+rVV10", "starting_structure": "a calculated one from the Alexandria database"}, "ground_state": {"method": "r²SCAN+rVV10", "program": "dft", "energy_above_hull_meV_per_atom": 53, "band_gap_eV": 0.0, "band_gap_with_spin_orbit_eV": 0.0, "magnetic_order": "antiferromagnetic"}, "run_times": {"this_property": ["HSE06 single point with band energies, 2 runs (24 atoms, 30 k-points, bands at 9 k-points, spin-polarised): 3.4 to 5.2 min each on 32 vCPUs (Intel Xeon).", "PBEsol+U single point, 2 runs (24 atoms, 8 k-points, spin-polarised): 28 to 30 s each on 4 vCPUs (Intel Xeon).", "PBEsol+U search for the lowest filling of the orbitals (24 atoms, 8 k-points, spin-polarised, light settings): 1.8 min on 16 vCPUs (Intel Xeon).", "Together these used 5.1 vCPU-hours."]}}